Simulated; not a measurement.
{"formula": "MoF5", "space_group": "C2/m", "property": "formation and cohesive energy", "units": {"formation energy": "eV per atom", "cohesive energy": "eV per atom"}, "notes": ["These energies are for 0 K, without zero-point motion, and without spin–orbit coupling unless their method names it.", "The starting structure is a calculated one from the Materials Project, with 24 atoms in the primitive cell.", "The ground states with a U are in r²SCAN+U+rVV10 (U = 2.7 eV on Mo) and PBE+U (U = 4.38 eV on Mo).", "Each ground state has the lowest of a few collinear magnetic orders, which needn't be the real crystal's.", "A method without structure_from relaxed the crystal itself. Its time sums all of its runs on this crystal, with any search of magnetic orders. A method with structure_from starts from that ground state, whose runs its time leaves out, and so does one with relaxed_again_from, which then relaxes the crystal by its own method. Runs on elements and free atoms, which many crystals share, are mostly left out too. Machines differ, so like runs' times can differ severalfold. K-points are counted before symmetry."], "caution": "Some of these results are doubtful; see the notes after them.", "calculated": {"learned potentials": [{"method": "PET-OMATPES (a learned potential that was trained on r²SCAN), at its own relaxed structure and not DFT's", "program": "UPET 0.3.1; MACE 0.3.16; ASE 3.30", "values": {"formation energy": -2.662}, "vCPU_hours": 0.87, "longest_run": "The learned potentials MACE-MPA-0, PET-MAD, PET-OMat and PET-OMATPES, relaxation in each (40 atoms): 1.8 min on 4 vCPUs (AMD EPYC)"}], "the local density approximation": [{"method": "LDA", "program": "our DFT code", "notes": ["The ground state's runs didn't search the filling of the open d or f shell, so a state of lower energy, perhaps with a gap, may have been missed.", "Its PAW files were made for PBE, and in tests two programs' LDA formation energies typically differed by 0.01 eV per atom, and by 0.02 in oxides."], "values": {"formation energy": -2.64}, "magnetic_order": "ferrimagnetic", "vCPU_hours": 17, "longest_run": "Our DFT code, LDA relaxation (48 atoms, 64 k-points, spin-polarised, 6 steps): 7.4 min on 32 vCPUs (AMD EPYC)"}], "GGAs": [{"method": "BLYP", "program": "our DFT code", "caution": "Some of these results are doubtful; see the notes after them.", "values": {"formation energy": -2.613}, "magnetic_order": "ferrimagnetic", "vCPU_hours": 9.4, "longest_run": "Our DFT code, BLYP relaxation, unconverged (24 atoms, 120 k-points, spin-polarised, 30 steps): 6.8 min on 16 vCPUs (AMD EPYC)"}, {"method": "PBE", "program": "VASP 6.6.1", "caution": "Some of these results are doubtful; see the notes after them.", "values": {"formation energy": -2.489}, "magnetic_order": "ferrimagnetic"}, {"method": "PBE", "program": "our DFT code", "caution": "Some of these results are doubtful; see the notes after them.", "values": {"formation energy": -2.486}, "magnetic_order": "ferrimagnetic", "vCPU_hours": 3.0, "longest_run": "Our DFT code, PBE relaxation (24 atoms, 120 k-points, spin-polarised, 16 steps): 64 s on 16 vCPUs (AMD EPYC)"}, {"method": "PBEsol", "program": "our DFT code", "caution": "Some of these results are doubtful; see the notes after them.", "values": {"formation energy": -2.472}, "magnetic_order": "ferrimagnetic", "vCPU_hours": 2.6, "longest_run": "Our DFT code, PBEsol relaxation (24 atoms, 120 k-points, spin-polarised, 15 steps): 81 s on 16 vCPUs (AMD EPYC)"}, {"method": "PBEsol", "program": "VASP 6.6.1", "caution": "Some of these results are doubtful; see the notes after them.", "values": {"formation energy": -2.475}, "magnetic_order": "ferrimagnetic"}, {"method": "revPBE", "program": "our DFT code", "caution": "Some of these results are doubtful; see the notes after them.", "values": {"formation energy": -2.426}, "magnetic_order": "ferrimagnetic", "vCPU_hours": 4.8, "longest_run": "Our DFT code, revPBE relaxation (24 atoms, 120 k-points, spin-polarised, 30 steps): 4.2 min on 16 vCPUs (AMD EPYC)"}, {"method": "RPBE", "program": "our DFT code", "caution": "Some of these results are doubtful; see the notes after them.", "values": {"formation energy": -2.438}, "magnetic_order": "ferrimagnetic", "vCPU_hours": 2.5, "longest_run": "Our DFT code, RPBE relaxation (24 atoms, 120 k-points, spin-polarised, 20 steps): 2.3 min on 16 vCPUs (AMD EPYC)"}], "GGAs with dispersion forces": [{"method": "BEEF-vdW", "program": "VASP 6.6.1", "values": {"formation energy": -2.567}, "magnetic_order": "ferrimagnetic"}, {"method": "optB86b-vdW", "program": "VASP 6.6.1", "values": {"formation energy": -2.554}, "magnetic_order": "ferrimagnetic"}, {"method": "optB88-vdW", "program": "VASP 6.6.1", "values": {"formation energy": -2.619}, "magnetic_order": "ferrimagnetic"}, {"method": "PBE+D3", "program": "our DFT code", "caution": "Some of these results are doubtful; see the notes after them.", "values": {"formation energy": -2.446}, "magnetic_order": "ferrimagnetic", "vCPU_hours": 3.2, "longest_run": "Our DFT code, PBE+D3 relaxation (24 atoms, 120 k-points, spin-polarised, 10 steps): 3.6 min on 16 vCPUs (Intel Xeon)"}, {"method": "rev-vdW-DF2", "program": "VASP 6.6.1", "values": {"formation energy": -2.535}, "magnetic_order": "ferrimagnetic"}, {"method": "revPBE+D3", "program": "our DFT code", "caution": "Some of these results are doubtful; see the notes after them.", "values": {"formation energy": -2.338}, "magnetic_order": "ferrimagnetic", "vCPU_hours": 3.1, "longest_run": "Our DFT code, revPBE+D3 relaxation (48 atoms, 64 k-points, spin-polarised, 2 steps): 2.7 min on 16 vCPUs (Intel Xeon)"}, {"method": "rVV10", "program": "VASP 6.6.1", "values": {"formation energy": -2.586}, "magnetic_order": "ferrimagnetic"}, {"method": "vdW-DF-cx", "program": "VASP 6.6.1", "values": {"formation energy": -2.503}, "magnetic_order": "ferrimagnetic"}, {"method": "vdW-DF2", "program": "VASP 6.6.1", "values": {"formation energy": -2.721}, "magnetic_order": "ferrimagnetic"}, {"method": "vdW-DF3-opt2", "program": "VASP 6.6.1", "values": {"formation energy": -2.56}, "magnetic_order": "ferrimagnetic"}, {"method": "BEEF-vdW, with its ensemble's spread", "program": "VASP 6.6.1", "relaxed_again_from": "r²SCAN+U+rVV10", "magnetic_order_of_its_ground_state": "ferrimagnetic", "uncertainty_of_the_calculation": {"formation energy": 0.2}, "values": {"formation energy": -2.567}}], "meta-GGAs": [{"method": "LAK", "program": "VASP 6.6.1", "values": {"formation energy": -2.807}, "magnetic_order": "ferrimagnetic"}, {"method": "MS2", "program": "VASP 6.6.1", "values": {"formation energy": -2.429}, "magnetic_order": "ferrimagnetic"}, {"method": "OFR2", "program": "VASP 6.6.1", "notes": ["In our tests this functional took one or more elements, which it isn't run on, to energies that seem too low by over 0.1 eV per atom. A compound could do the same."], "values": {"formation energy": -2.457}, "magnetic_order": "antiferromagnetic"}, {"method": "r²SCAN", "program": "our DFT code", "values": {"formation energy": -2.684, "cohesive energy": 4.35}, "magnetic_order": "ferrimagnetic", "vCPU_hours": 2.4, "longest_run": "Our DFT code, r²SCAN single point (48 atoms, 3×3×3 k-mesh, spin-polarised, light settings): 32 s on 16 vCPUs (Intel Xeon)"}, {"method": "r²SCAN", "program": "VASP 6.6.1", "values": {"formation energy": -2.7, "cohesive energy": 4.33}, "magnetic_order": "ferrimagnetic"}, {"method": "r²SCAN", "program": "ABINIT 10.8.3", "notes": ["With this program's PAW files, the formation energies of some oxides, nitrides and fluorides lay 0.04 to 0.07 eV per atom from another program's in tests."], "values": {"formation energy": -2.665}, "magnetic_order": "ferrimagnetic"}, {"method": "r²SCAN+D3", "program": "our DFT code", "caution": "Some of these results are doubtful; see the notes after them.", "values": {"formation energy": -2.677}, "magnetic_order": "ferrimagnetic", "vCPU_hours": 3.0, "longest_run": "Our DFT code, r²SCAN+D3 relaxation (48 atoms, 4×4×4 k-mesh, spin-polarised, 2 steps): 83 s on 16 vCPUs (Intel Xeon)"}, {"method": "r²SCAN+D4", "program": "our DFT code", "values": {"formation energy": -2.691}, "magnetic_order": "ferrimagnetic", "vCPU_hours": 2.7, "longest_run": "Our DFT code, r²SCAN+D4 relaxation (24 atoms, 54 k-points, spin-polarised, 7 steps): 83 s on 16 vCPUs (Intel Xeon)"}, {"method": "r²SCAN+rVV10", "program": "our DFT code", "values": {"formation energy": -2.7, "cohesive energy": 4.44}, "magnetic_order": "ferrimagnetic", "vCPU_hours": 2.3, "longest_run": "Our DFT code, r²SCAN+rVV10 relaxation (48 atoms, 3×3×3 k-mesh, spin-polarised, 7 steps): 38 s on 16 vCPUs (AMD EPYC)"}, {"method": "r²SCAN-L", "program": "VASP 6.6.1", "notes": ["In our tests this functional took one or more elements, which it isn't run on, to energies that seem too low by over 0.1 eV per atom. A compound could do the same."], "values": {"formation energy": -2.576}, "magnetic_order": "antiferromagnetic"}, {"method": "SCAN", "program": "VASP 6.6.1", "values": {"formation energy": -2.694}, "magnetic_order": "ferrimagnetic"}], "functionals with a Hubbard U": [{"method": "PBE+U", "program": "our DFT code", "is_fitted_to_such_measurements": true, "notes": ["The reference energies of O₂, F₂, Cl₂ and each metal with a U, and most values of U, were fitted to measured formation enthalpies, which may have included this crystal's."], "caution": "Some of these results are doubtful; see the notes after them.", "values": {"formation energy": -2.76}, "magnetic_order": "ferrimagnetic", "vCPU_hours": 2.5, "longest_run": "Our DFT code, PBE+U relaxation (48 atoms, 12 k-points, spin-polarised, 10 steps): 1.7 min on 16 vCPUs (Intel Xeon)"}, {"method": "r²SCAN+U+rVV10", "program": "our DFT code", "is_fitted_to_such_measurements": true, "notes": ["The reference energies of O₂, F₂, Cl₂ and each metal with a U, and most values of U, were fitted to measured formation enthalpies, which may have included this crystal's."], "values": {"formation energy": -2.616}, "magnetic_order": "ferrimagnetic", "vCPU_hours": 2.3, "longest_run": "Our DFT code, r²SCAN+U+rVV10 search for the lowest filling of the orbitals (24 atoms, 9 k-points, spin-polarised, light settings): 2.8 min on 4 vCPUs (AMD EPYC)"}], "hybrid functionals": [{"method": "B3LYP", "program": "our DFT code", "caution": "Some of these results are doubtful; see the notes after them.", "values": {"formation energy": -2.712}, "magnetic_order": "ferrimagnetic", "vCPU_hours": 19, "longest_run": "Our DFT code, B3LYP relaxation (24 atoms, 24 k-points, spin-polarised, 24 steps): 27 min on 16 vCPUs (Intel Xeon)"}, {"method": "HSE06", "program": "our DFT code", "caution": "Some of these results are doubtful; see the notes after them.", "values": {"formation energy": -2.578}, "magnetic_order": "ferrimagnetic", "vCPU_hours": 11, "longest_run": "Our DFT code, HSE06 relaxation (24 atoms, 24 k-points, spin-polarised, 18 steps): 10 min on 16 vCPUs (Intel Xeon)"}, {"method": "HSE06+D3", "program": "our DFT code", "caution": "Some of these results are doubtful; see the notes after them.", "values": {"formation energy": -2.505}, "magnetic_order": "ferrimagnetic", "vCPU_hours": 7.7, "longest_run": "Our DFT code, HSE06+D3 relaxation (24 atoms, 36 k-points, spin-polarised, 9 steps): 3.7 min on 16 vCPUs (AMD EPYC)"}, {"method": "HSEsol", "program": "our DFT code", "caution": "Some of these results are doubtful; see the notes after them.", "values": {"formation energy": -2.577}, "magnetic_order": "ferrimagnetic", "vCPU_hours": 62, "longest_run": "Our DFT code, HSEsol relaxation (24 atoms, 24 k-points, spin-polarised, 20 steps): 2.1 h on 16 vCPUs (Intel Xeon)"}, {"method": "PBE0", "program": "our DFT code", "caution": "Some of these results are doubtful; see the notes after them.", "values": {"formation energy": -2.588}, "magnetic_order": "ferrimagnetic", "vCPU_hours": 16, "longest_run": "Our DFT code, PBE0 relaxation (24 atoms, 24 k-points, spin-polarised, 14 steps): 16 min on 16 vCPUs (Intel Xeon)"}, {"method": "r²SCAN0", "program": "our DFT code", "values": {"formation energy": -2.737}, "magnetic_order": "ferrimagnetic", "vCPU_hours": 8.7, "longest_run": "Our DFT code, r²SCAN0 single point (24 atoms, 24 k-points, spin-polarised): 4.7 min on 16 vCPUs (Intel Xeon)"}, {"method": "r²SCANh", "program": "our DFT code", "values": {"formation energy": -2.704}, "magnetic_order": "ferrimagnetic", "vCPU_hours": 8.7, "longest_run": "Our DFT code, r²SCANh single point (24 atoms, 24 k-points, spin-polarised): 6.2 min on 16 vCPUs (Intel Xeon)"}]}, "without_a_value": [{"methods": ["AM05 in VASP", "revTPSS in VASP"], "why": "It gave no result. It was stopped before it finished."}, {"methods": ["AFQMC on cohesion"], "why": "Our set-up doesn't run it: As it's set up here, AFQMC walks closed shells at one k-point, so it takes only an insulator without moments, and this crystal isn't one."}, {"methods": ["diffusion Monte Carlo on cohesion"], "why": "Our set-up doesn't run it: As it's set up here, diffusion Monte Carlo takes only an insulator without moments, and this crystal isn't one."}, {"methods": ["the RPA on formation and cohesion"], "why": "Our set-up doesn't run it: For the magnetic cell of this crystal, with 24 atoms in 350 Å³, one of the RPA's runs could outlast the 20 hours on 32 vCPUs that a run is given here. The time also goes by a cell's electrons and its symmetry, and is longer for a metal, a magnet or a narrow gap, which take a finer k-mesh here."}], "notes_on_the_results": {"notes_on_several_methods": [{"methods": ["BLYP", "PBE", "PBEsol", "revPBE", "RPBE", "PBE+U", "B3LYP", "HSE06", "HSEsol", "PBE0"], "note": "Its relaxation moved far from the starting structure, so its bonding may differ from the real crystal's."}, {"methods": ["BLYP", "PBE", "PBEsol", "revPBE", "RPBE", "PBE+U", "B3LYP", "HSE06", "HSEsol", "PBE0"], "note": "Its layers, chains or molecules are all but unbound in this functional, so its volume probably depends on where the relaxation stopped."}, {"methods": ["PBE+D3", "revPBE+D3", "r²SCAN+D3", "HSE06+D3"], "note": "D3's coefficients change steeply with this crystal's size, which may have given it a false cell, energy, modulus or magnetic order."}]}}